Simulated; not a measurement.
{"material": "amorphous SiO₂/largely crystalline HfO₂ with an oxide layer of 75% Mg and 25% V", "family": "dipole layers between amorphous silica and largely crystalline hafnia", "design": {"dopant": "V", "codopant": "Mg", "share": 75}, "added_cations_1e14_per_cm2": {"Mg": 5.44, "V": 1.81}, "method": "Learned potentials made this structure. NEP89 quenched the two films, and PET-MAD relaxed them, and then, with every mass set to 25 u, melted the middle of the stack at 5000 K, held it at 3200 K for 4.5 ps, cooled it to 1400 K in 9 ps and then to 100 K, and relaxed it. r²SCAN at 500 eV (PAW, Γ point, dipole correction) then relaxed it for up to 12 steps, towards 0.12 eV/Å. Atoms tagged 0 stayed where the potentials put them, and those tagged 2 moved as one body. The undoped stacks' and crystalline oxides' values were calculated beforehand in the DFT code, with the same PAW files. A threshold shift is the vacuum step of a blank, which is the same stack with a layer of HfO₂, less this stack's.", "check_against_measurements": "This method missed its check: for six elements, differences between mean shifts were 0.32 V off, where 0.25 was allowed and predicting no change gives 0.44. That supports a large change's direction, and not its size. The other quantities are unchecked. No measured shift was compared for V.", "limits": "There is no silicon channel, gate metal or fixed charge, and the layer was put at the interface by hand. The potentials have no explicit long-range electrostatics. PET-MAD's energies favour large dipoles more than r²SCAN's do, so it probably exaggerates differences between layers. The slab's free faces can set its gap. The melt's height is fixed by an assumed volume for each oxide, which the added thickness mostly repeats.", "note": "This is one small glass. Its step scatters from glass to glass by 0.6 to 1.2 V, depending on the layer, so only the mean of many is a prediction. A state's shares are as the DFT code divides it among the atoms, and another division would give other shares.", "zero_of_the_shifts": "The blank only adds HfO₂ to HfO₂, which should shift nothing, yet its vacuum step lies 0.26 ± 0.05 V from that of the stack with no layer, for an unknown cause. So the zero of these shifts is unsure by about that much, and those from the blank were mostly more negative than the measured ones.", "threshold_shift_of_all_cells_V": {"mean": -0.298, "standard_error": 0.081, "cells": 127, "mean_from_the_stack_with_no_layer": -0.029}, "r2SCAN": {"vacuum_step_hafnia_less_silica_eV": -0.876, "slab_gap_eV": 2.695, "highest_filled_state_shares": {"Si": 0.01, "O": 0.96, "Hf": 0.02, "Mg": 0.01, "V": 0.0}, "lowest_empty_state_shares": {"Si": 0.01, "O": 0.28, "Hf": 0.02, "Mg": 0.01, "V": 0.68}, "threshold_shift_V": -0.664, "largest_force_left_eV_per_angstrom": 0.116, "dopants": {"Mg": {"effective_coordination_number": 4.44, "oxygen_bond_angstrom": 2.029, "share_of_its_oxygens_on_Si": 0.3, "share_of_its_oxygens_on_Hf": 0.65}, "V": {"effective_coordination_number": 4.26, "oxygen_bond_angstrom": 1.758, "share_of_its_oxygens_on_Si": 0.11, "share_of_its_oxygens_on_Hf": 0.67}}, "Si_O_Si_bridges": 44, "oxygens_on_one_Si": 8, "O_O_bonds": 0}, "structure_from_the_learned_potentials": {"cell_angstrom": [10.5, 10.5, 29.0], "elements": "Si O Si O O O O Si Si Si O Si Si O O O O O Si O O O Si Si O O Si O O Si Si O Si O O O O O Si O O Si O O O O O Si Si O O O O Si Si O O O O O O Si Si O O O O Si O Si O O O Hf Hf O Hf Hf O Hf Hf O O O O O O O O O Hf Hf Hf O O O O O O O Hf Hf Hf Hf O O O O Hf O O O Hf O O Hf O O O O O Hf O O O O O Hf O O O O Hf O Hf Hf Hf Hf O O O O O Hf Mg V O O Mg Mg V O Mg O O O O O Mg O O O Mg", "tags": "1111100100001101100111010101011000010011100001010010110000011100101110112221112112112111112221111212111212121111121222121121221211121111121112211111111111111111111", "positions_angstrom": [[6.345, 6.961, 9.732], [10.45, 9.047, 12.642], [1.79, 4.433, 10.7], [3.287, 0.956, 12.073], [7.19, 0.484, 9.879], [4.228, 0.771, 6.144], [3.615, 0.023, 8.498], [7.52, 3.938, 14.183], [8.544, 1.323, 6.26], [1.654, 8.799, 6.764], [7.317, 7.693, 6.241], [6.32, 3.353, 6.296], [7.641, 4.671, 11.111], [7.091, 3.341, 10.341], [10.498, 6.438, 8.685], [6.659, 5.97, 10.977], [8.997, 5.024, 10.331], [3.289, 8.769, 6.595], [4.272, 9.977, 7.114], [6.494, 8.502, 10.173], [0.692, 1.127, 12.704], [9.44, 7.614, 10.747], [1.027, 1.058, 5.975], [5.864, 3.061, 9.311], [3.034, 5.487, 8.161], [4.848, 1.992, 10.006], [7.544, 6.204, 6.884], [9.622, 6.93, 16.998], [8.376, 9.32, 8.124], [4.745, 1.522, 11.536], [7.622, 1.166, 15.279], [3.107, 3.1, 7.27], [0.102, 6.146, 7.105], [7.594, 2.522, 5.711], [7.888, 10.376, 5.844], [8.794, 0.108, 15.018], [9.104, 5.886, 6.577], [1.35, 9.315, 8.306], [1.738, 1.52, 11.65], [9.643, 10.229, 10.159], [0.803, 5.658, 11.108], [2.081, 4.222, 7.805], [1.308, 1.248, 7.581], [0.946, 4.78, 6.798], [2.177, 1.953, 5.197], [1.91, 3.154, 11.662], [8.712, 1.345, 7.904], [6.781, 9.858, 10.981], [7.343, 9.203, 6.844], [6.665, 4.953, 6.303], [5.137, 2.74, 12.47], [1.139, 9.95, 5.717], [5.497, 0.036, 11.76], [4.036, 5.549, 9.387], [8.544, 0.18, 9.028], [5.803, 9.532, 7.236], [6.145, 2.661, 7.774], [0.892, 7.412, 6.456], [7.179, 6.339, 8.462], [7.883, 4.474, 12.691], [1.409, 3.826, 9.234], [9.478, 9.12, 11.405], [2.012, 0.276, 8.692], [4.918, 3.121, 5.459], [3.262, 5.105, 10.722], [10.025, 1.533, 5.615], [1.69, 0.898, 10.136], [10.056, 6.23, 10.216], [5.182, 4.484, 9.128], [3.613, 2.255, 5.97], [4.746, 6.977, 9.436], [10.462, 6.127, 14.62], [2.072, 9.568, 21.954], [9.078, 7.896, 23.084], [0.339, 5.46, 21.476], [3.628, 9.687, 16.722], [9.047, 2.549, 20.966], [1.518, 9.764, 16.787], [9.088, 4.47, 21.982], [3.492, 6.59, 17.235], [5.976, 8.149, 19.41], [7.329, 6.651, 23.212], [7.72, 2.067, 16.617], [7.374, 1.017, 20.724], [5.576, 1.504, 22.658], [10.009, 9.935, 17.522], [7.29, 6.363, 19.597], [3.902, 3.513, 20.514], [2.079, 10.34, 18.764], [5.597, 2.222, 18.937], [3.819, 0.168, 22.491], [7.32, 0.168, 22.503], [5.576, 7.904, 23.078], [5.958, 4.49, 17.597], [3.825, 1.032, 20.598], [3.219, 4.659, 16.848], [4.064, 8.9, 19.722], [3.831, 9.09, 23.794], [1.983, 7.772, 17.888], [9.079, 1.5, 22.674], [9.351, 10.322, 19.28], [7.5, 3.229, 18.142], [4.146, 0.323, 18.487], [3.839, 5.463, 21.474], [6.014, 4.333, 14.654], [2.078, 1.504, 22.656], [8.849, 4.697, 18.128], [2.067, 6.997, 21.278], [4.209, 3.779, 18.392], [3.732, 1.986, 17.278], [7.97, 8.814, 19.256], [0.478, 4.251, 16.543], [2.082, 2.587, 20.78], [5.589, 4.477, 21.971], [0.29, 5.888, 19.539], [0.318, 0.166, 22.501], [5.569, 6.996, 21.272], [3.828, 6.649, 23.215], [3.802, 5.815, 13.222], [0.324, 9.086, 23.803], [9.029, 1.95, 18.992], [5.656, 9.1, 16.098], [7.318, 9.089, 23.803], [1.991, 3.09, 18.727], [2.088, 4.474, 21.973], [0.329, 6.645, 23.221], [7.347, 3.604, 20.359], [7.344, 5.46, 21.474], [0.285, 3.491, 20.563], [4.803, 6.678, 15.562], [0.019, 8.649, 19.758], [5.578, 9.569, 21.942], [4.308, 4.0, 13.746], [3.762, 5.704, 19.289], [2.097, 2.796, 16.397], [9.164, 7.016, 19.102], [5.67, 2.521, 20.948], [2.075, 7.9, 23.083], [7.297, 7.99, 16.049], [8.283, 4.829, 15.36], [0.188, 0.887, 20.643], [9.082, 6.993, 21.276], [9.072, 9.564, 21.957], [2.043, 8.51, 19.718], [10.492, 0.078, 14.098], [3.674, 7.238, 14.213], [7.742, 2.348, 14.116], [2.888, 3.099, 14.626], [0.906, 7.77, 13.826], [3.899, 9.73, 12.912], [9.858, 5.5, 16.005], [2.701, 8.242, 13.076], [6.533, 6.061, 16.365], [4.835, 8.722, 14.216], [1.284, 1.06, 15.946], [5.332, 7.345, 17.758], [6.225, 0.34, 15.316], [2.412, 7.052, 15.351], [0.211, 4.097, 18.593], [0.487, 8.993, 15.262], [5.866, 9.888, 18.112], [7.979, 9.521, 11.986], [9.084, 8.88, 16.038]]}, "structure_after_r2SCAN": {"cell_angstrom": [10.5, 10.5, 29.0], "elements": "Si O Si O O O O Si Si Si O Si Si O O O O O Si O O O Si Si O O Si O O Si Si O Si O O O O O Si O O Si O O O O O Si Si O O O O Si Si O O O O O O Si Si O O O O Si O Si O O O Hf Hf O Hf Hf O Hf Hf O O O O O O O O O Hf Hf Hf O O O O O O O Hf Hf Hf Hf O O O O Hf O O O Hf O O Hf O O O O O Hf O O O O O Hf O O O O Hf O Hf Hf Hf Hf O O O O O Hf Mg V O O Mg Mg V O Mg O O O O O Mg O O O Mg", "tags": "1111100100001101100111010101011000010011100001010010110000011100101110112221112112112111112221111212111212121111121222121121221211121111121112211111111111111111111", "positions_angstrom": [[6.363, 6.931, 9.754], [10.546, 8.98, 12.581], [1.785, 4.429, 10.705], [3.312, 0.923, 12.039], [7.198, 0.46, 9.887], [4.228, 0.771, 6.144], [3.615, 0.023, 8.498], [7.668, 3.781, 14.171], [8.544, 1.323, 6.26], [1.654, 8.799, 6.764], [7.317, 7.693, 6.241], [6.32, 3.353, 6.296], [7.662, 4.625, 11.106], [7.1, 3.317, 10.313], [10.498, 6.438, 8.685], [6.681, 5.926, 10.988], [9.005, 4.998, 10.313], [3.289, 8.769, 6.595], [4.272, 9.977, 7.114], [6.543, 8.465, 10.197], [0.73, 1.097, 12.7], [9.414, 7.598, 10.727], [1.027, 1.058, 5.975], [5.857, 3.054, 9.31], [3.034, 5.487, 8.161], [4.847, 1.976, 9.995], [7.544, 6.204, 6.884], [9.882, 6.78, 16.944], [8.376, 9.32, 8.124], [4.777, 1.475, 11.517], [7.787, 0.99, 15.215], [3.107, 3.1, 7.27], [0.102, 6.146, 7.105], [7.594, 2.522, 5.711], [7.888, 10.376, 5.844], [8.998, -0.031, 15.005], [9.104, 5.886, 6.577], [1.35, 9.315, 8.306], [1.768, 1.513, 11.643], [9.658, 10.219, 10.142], [0.79, 5.651, 11.119], [2.081, 4.222, 7.805], [1.308, 1.248, 7.581], [0.946, 4.78, 6.798], [2.177, 1.953, 5.197], [1.921, 3.144, 11.652], [8.712, 1.345, 7.904], [6.823, 9.825, 10.993], [7.343, 9.203, 6.844], [6.665, 4.953, 6.303], [5.234, 2.66, 12.466], [1.139, 9.95, 5.717], [5.509, -0.016, 11.731], [4.029, 5.551, 9.397], [8.544, 0.18, 9.028], [5.803, 9.532, 7.236], [6.145, 2.661, 7.774], [0.892, 7.412, 6.456], [7.179, 6.339, 8.462], [7.916, 4.368, 12.671], [1.411, 3.83, 9.233], [9.516, 9.103, 11.39], [2.012, 0.276, 8.692], [4.918, 3.121, 5.459], [3.241, 5.131, 10.727], [10.025, 1.533, 5.615], [1.693, 0.908, 10.125], [10.047, 6.218, 10.213], [5.163, 4.472, 9.146], [3.613, 2.255, 5.97], [4.763, 6.967, 9.462], [10.657, 5.959, 14.578], [2.365, 9.413, 21.874], [9.371, 7.742, 23.005], [0.632, 5.305, 21.396], [3.867, 9.498, 16.655], [9.345, 2.41, 20.904], [1.763, 9.565, 16.731], [9.381, 4.316, 21.902], [3.749, 6.444, 17.195], [6.263, 8.007, 19.351], [7.622, 6.497, 23.132], [7.873, 1.876, 16.564], [7.685, 0.856, 20.642], [5.87, 1.35, 22.579], [10.267, 9.752, 17.49], [7.608, 6.215, 19.524], [4.191, 3.36, 20.432], [2.353, 10.195, 18.688], [5.874, 2.057, 18.867], [4.112, 0.014, 22.412], [7.614, 0.014, 22.423], [5.869, 7.75, 22.998], [6.227, 4.346, 17.567], [4.111, 0.879, 20.523], [3.528, 4.516, 16.734], [4.35, 8.77, 19.673], [4.124, 8.936, 23.715], [2.239, 7.615, 17.863], [9.372, 1.346, 22.595], [9.629, 10.198, 19.239], [7.771, 3.067, 18.073], [4.423, 0.157, 18.397], [4.132, 5.308, 21.395], [6.177, 4.163, 14.716], [2.371, 1.35, 22.577], [9.125, 4.512, 17.958], [2.36, 6.843, 21.198], [4.489, 3.61, 18.304], [3.994, 1.842, 17.204], [8.245, 8.694, 19.2], [0.748, 4.099, 16.473], [2.367, 2.431, 20.706], [5.882, 4.322, 21.892], [0.542, 5.724, 19.459], [0.611, 0.012, 22.422], [5.862, 6.842, 21.192], [4.122, 6.495, 23.135], [4.074, 5.715, 13.215], [0.617, 8.932, 23.723], [9.341, 1.834, 18.917], [5.859, 8.882, 15.987], [7.611, 8.935, 23.723], [2.254, 2.946, 18.644], [2.381, 4.32, 21.893], [0.622, 6.491, 23.142], [7.635, 3.45, 20.283], [7.637, 5.306, 21.394], [0.578, 3.345, 20.5], [5.054, 6.736, 15.531], [0.308, 8.531, 19.727], [5.871, 9.415, 21.863], [4.472, 3.893, 13.803], [3.995, 5.543, 19.21], [2.322, 2.62, 16.361], [9.462, 6.918, 19.044], [5.95, 2.368, 20.871], [2.368, 7.745, 23.003], [7.54, 7.833, 15.981], [8.502, 4.653, 15.301], [0.487, 0.756, 20.572], [9.375, 6.839, 21.197], [9.365, 9.409, 21.877], [2.331, 8.386, 19.68], [10.696, -0.024, 14.11], [3.839, 7.168, 14.139], [7.892, 2.193, 14.066], [3.035, 2.91, 14.557], [1.004, 7.626, 13.728], [3.919, 9.652, 12.826], [10.073, 5.322, 15.973], [2.8, 8.097, 12.996], [6.759, 5.932, 16.347], [4.949, 8.651, 14.078], [1.529, 0.877, 15.901], [5.607, 7.134, 17.758], [6.412, 0.141, 15.205], [2.636, 6.922, 15.315], [0.453, 3.925, 18.524], [0.699, 8.84, 15.196], [6.121, 9.703, 18.0], [8.03, 9.518, 11.997], [9.302, 8.737, 15.998]]}, "run_times": ["melt and quench of 2 cells with the learned potential PET-MAD, 64 runs (163 atoms): 3,228 to 6,364 s each on 4 vCPUs (AMD EPYC, Intel Xeon).", "r²SCAN relaxation, 128 runs (163 atoms): 107 to 753 s each on 16 vCPUs (AMD EPYC, Intel Xeon).", "HSE06 single point, 4 runs (163 atoms): 547 to 902 s each on 16 vCPUs (AMD EPYC, Intel Xeon)."]}